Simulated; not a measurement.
{"formula": "Cu2NiTeO6", "space_group": "I2_12_12_1", "property": "relaxed structure and formation energy", "method": {"name": "r²SCAN+U (U = 2.4 eV on Ni)", "program": "dft", "known_error": "On oxides and halides with a U in our tests, it missed measured formation enthalpies by 0.03 eV per atom and volumes by 1% on average. Its competing phases and elements may have used any of our builds. Put on one zero, their energies agreed within 0.13 meV per atom in nine of ten, but about one magnetic run in fifty ended in another state."}, "notes": ["A learned potential took the relaxation's first steps, and DFT finished it. No distortion of lower symmetry was looked for, except any that an order of spins or orbitals brings, so the crystal may be unstable against one.", "The values with spin–orbit coupling rest on a further run, with no atom moved and the spins started along c. All the others leave it out.", "The hull is built from a list of measured and predicted phases of these elements, in the same method. Most of those were relaxed by a learned potential and then loosely by DFT, which in a few left the potential's cell as it was.", "The energies of the metals with a U, and of O₂, F₂ and Cl₂, each have a shift that is fitted to measured formation enthalpies.", "A label such as Cu1 counts that element's sites, in the structure's order.", "The formation energy is relative to fcc Cu, Ni's fitted energy, trigonal Te and O₂'s fitted energy.", "Our list of phases has no other structure of this formula, so none was compared.", "r²SCAN binds monovalent Cu in oxides too weakly against divalent Cu and the metal, by about 0.1 eV for each Cu atom in our test against measurement. So it makes Cu₂O unstable against CuO and Cu, though the real one is stable.", "r²SCAN+U can choose the wrong magnetic order, or give one to a crystal that really has none."], "caution": "Some of these results are doubtful; see the notes after them.", "values": {"formation_energy_eV_per_atom": -1.048, "energy_above_hull_meV_per_atom": 21, "band_gap_eV": 0.97, "gap_is_direct": false, "least_direct_gap_eV": 1.08, "density_g_per_cm3": 6.24, "volume_Å3_per_atom": 10.89, "magnetic_order": "ferrimagnetic", "kind_of_order_is_decided_in_this_method": true, "net_moment_μB_per_formula_unit": 1.0, "formation_energy_with_spin_orbit_eV_per_atom": -1.041, "band_gap_with_spin_orbit_eV": 0.96, "dimensions_of_bonding": 3, "is_polar": false, "nearest_neighbours_Å": {"Cu–O": 1.91, "Te–O": 1.92, "Ni–O": 2.01}, "neighbours": {"Cu1, Cu2, Cu3 and Cu4": "6 O (4 at 1.91 to 2.07 and 2 at 2.36 to 2.40 Å)", "Ni1 and Ni2": "6 O at 2.01 to 2.25 Å", "Te": "6 O at 1.92 to 1.98 Å [TeO₆ octahedron, angles 84 to 96°]", "O1": "3 Cu (1 at 1.94, 1 at 2.02 and 1 at 2.36 Å) and 1 Te at 1.95 Å", "O2": "1 Te at 1.96 Å, 1 Cu at 2.02 Å and 2 Ni at 2.03 and 2.25 Å", "O3": "2 Cu at 1.94 and 2.07 Å, 1 Te at 1.98 Å and 1 Ni at 2.25 Å", "O4, O5 and O6": "2 Cu (1 at 1.91 to 2.03 and 1 at 2.37 to 2.40 Å), 1 Te at 1.92 to 1.93 Å and 1 Ni at 2.01 Å"}, "shortest_distances_of_other_pairs_Å": {"Cu–Ni": 3.12, "Cu–Cu": 3.19, "Ni–Ni": 3.67}, "lowest_mixture_of_other_formulas": [{"formula": "NiTeO4", "space_group": "P2_1/c", "share_of_atoms": 0.6, "formation_energy_eV_per_atom": -1.219, "structure_is_from": "the Materials Project"}, {"formula": "CuO", "space_group": "C2/c", "share_of_atoms": 0.4, "formation_energy_eV_per_atom": -0.845, "structure_is_from": "the Materials Project"}], "energy_above_that_mixture_meV_per_atom": 21}, "structure": {"cell": {"a": 9.518, "b": 9.535, "c": 9.596}, "sites": [["Cu", "4a", 0.0294, 0, 0.25], ["Cu", "4b", 0.25, 0.4711, 0], ["Cu", "4c", 0, 0.25, 0.0274], ["Cu", "4c", 0, 0.25, 0.5298], ["Ni", "4a", 0.539, 0, 0.25], ["Ni", "4b", 0.25, 0.959, 0], ["Te", "8d", 0.2477, 0.2492, 0.2508], ["O", "8d", 0.103, 0.368, 0.1688], ["O", "8d", 0.1077, 0.1287, 0.6659], ["O", "8d", 0.1255, 0.3318, 0.8901], ["O", "8d", 0.1275, 0.1761, 0.3945], ["O", "8d", 0.1746, 0.1031, 0.1333], ["O", "8d", 0.1785, 0.3959, 0.6316]], "relaxed_in": "r²SCAN+U (U = 2.4 eV on Ni)", "before_relaxation": {"source": "a calculated one from the Materials Project", "space_group": "I2_12_12_1", "cell": {"a": 9.644, "b": 9.656, "c": 9.692}, "sites": [["Cu", "4a", 0.0292, 0, 0.25], ["Cu", "4b", 0.25, 0.4716, 0], ["Cu", "4c", 0, 0.25, 0.0271], ["Cu", "4c", 0, 0.25, 0.5303], ["Ni", "4a", 0.5387, 0, 0.25], ["Ni", "4b", 0.25, 0.9596, 0], ["Te", "8d", 0.2476, 0.2488, 0.2513], ["O", "8d", 0.1023, 0.3692, 0.1681], ["O", "8d", 0.1084, 0.1267, 0.6652], ["O", "8d", 0.1245, 0.3337, 0.8909], ["O", "8d", 0.1271, 0.1746, 0.395], ["O", "8d", 0.173, 0.1039, 0.1321], ["O", "8d", 0.1756, 0.3952, 0.63]]}}, "notes_on_the_results": {"notes": ["Through their 6 O, Cu1 and Cu2 each share edges with 2 Cu, 2 Ni and 2 Te, and corners with 4 Cu (Cu–O–Cu 112 to 114°) and 2 Te. Through its 6 O, Cu3 shares edges with 4 Cu and 2 Te, and corners with 4 Ni and 2 Te. Through its 6 O, Cu4 shares edges with 4 Ni and 2 Te, and corners with 4 Cu (Cu–O–Cu 112 to 114°) and 2 Te. Through its 6 O, each Ni shares edges with 4 Cu and 2 Te, and corners with 2 Cu, 2 Ni (Ni–O–Ni 118°) and 2 Te. Through its 6 O, Te shares edges with 4 Cu and 2 Ni, and corners with 4 Cu and 2 Ni.", "The relaxed crystal is itself among the listed phases, one from Alexandria.", "Occupations of the d shells' natural orbitals, out of 1 for each spin, with U = 2.4 eV on Ni: Ni1, majority 1.00 × 3, 0.99 × 2 and minority 1.00, 0.99 × 2, 0.16, 0.11; Ni2, majority 1.00 × 3, 0.99 × 2 and minority 1.00 × 2, 0.99, 0.16, 0.11.", "The band gap is indirect, from the zone-boundary point k = (0, 0, 1) to Γ. Both edges of the gap belong to the majority spin. The least direct gap within one spin lies at a point near k = (0.25, 0.17, 0). Here k is in the reciprocal axes of the conventional cell.", "The crystal has moments on Cu, which has no U, and in our tests on such compounds the gap in r²SCAN+U was typically a third of HSE06's."]}, "run_times": {"relaxation_and_ground_state": ["The learned potential PET-OMat, first guess at the structure, which DFT may not use (40 atoms): 18 s on 4 vCPUs (AMD EPYC).", "r²SCAN+U single point, 74 runs (spin-polarised): from 16 s to 2.3 min (both of those: 40 atoms, 45 k-points, light settings) on 16 vCPUs, summing to 59 min.", "r²SCAN+U single point (40 atoms, 45 k-points, light settings): 68 s on 4 vCPUs (Intel Xeon).", "r²SCAN+U relaxation, 2 runs (40 atoms, 45 k-points, spin-polarised): 63 s (6 steps) and 68 s (5 steps) on 16 vCPUs.", "r²SCAN+U single point with band energies, 3 runs (40 atoms, spin-polarised): from 24 s (3×3×3 k-mesh, bands at 13 k-points) to 99 s (96 k-points, bands at 30 k-points) on 16 vCPUs (AMD EPYC), summing to 3.5 min.", "r²SCAN+U+SOC single point with band energies (40 atoms, 3×3×3 k-mesh, bands at 13 k-points): 7.0 min on 16 vCPUs (Intel Xeon).", "Together these used 19 vCPU-hours."]}}